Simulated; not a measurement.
{"formula": "CrZn2Al", "space_group": "P4/mmm", "property": "electric field gradients and quadrupole couplings", "method": {"name": "r²SCAN", "program": "dft", "known_error": "In our tests on 74 crystals, none a known magnet or with a U, 83 quadrupole couplings lay typically 10% from the measured ones, but small ones can be far off, and in four salts with nearly degenerate d orbitals Fe's Mössbauer splittings were mostly 1.6 to 3 times too large."}, "notes": ["The gradients are for atoms at rest. Vzz is the tensor's principal value of largest size. A coupling is the size of eQVzz/h, for the isotope's tabulated quadrupole moment Q (Stone, IAEA, INDC(NDS)-0833, 2021).", "The gradients are those of the magnetic state, whose order, uneven filling of the orbitals or slight distortion can give a site a gradient or an asymmetry that the structure's symmetry forbids. Where it makes a site's atoms differ, the largest is given. An NQR line leaves out the hyperfine field of that order, which would split it.", "The remaining notes are on the crystal's structure and ground state.", "r²SCAN puts the magnetic metals Cr, Fe and Co too low in energy beside many of their compounds, so one that has been made can seem unstable, most of all where that element is among its competing phases.", "r²SCAN can give a metal moments that are too large, or that the real one lacks, and can choose the wrong order."], "caution": "Some of these results are doubtful; see the notes after them.", "structure": {"cell": {"a": 3.881, "c": 3.761}, "sites": [["Cr", "1a", 0, 0, 0], ["Zn", "2e", 0, 0.5, 0.5], ["Al", "1c", 0.5, 0.5, 0]], "relaxed_in": "r²SCAN", "starting_structure": "a calculated one from the Alexandria database"}, "values": {"sites": {"Cr": {"Vzz_1e21_V_per_m2": 1.09, "asymmetry": 0.0, "isotope": "53Cr", "quadrupole_coupling_size_MHz": 3.97, "highest_NQR_line_MHz": 1.98}, "Zn": {"Vzz_1e21_V_per_m2": 2.9, "asymmetry": 0.33, "isotope": "67Zn", "quadrupole_coupling_size_MHz": 8.56, "highest_NQR_line_MHz": 2.52}, "Al": {"Vzz_1e21_V_per_m2": 2.24, "asymmetry": 0.0, "Vzz_axis": "along c", "isotope": "27Al", "quadrupole_coupling_size_MHz": 7.94, "highest_NQR_line_MHz": 2.38}}}, "ground_state": {"method": "r²SCAN", "program": "dft", "energy_above_hull_meV_per_atom": 41, "magnetic_order": "antiferromagnetic"}, "notes_on_the_results": {"notes": ["By Löwdin's projections, Al's p orbital along the axis of Vzz holds 0.94 electrons, and the two across it 1.04 each on average. These counts move charge from anions to cations, so they compare only between sites with like neighbours, and to about 0.03 electron. In our tests an imbalance of under 0.2 electron followed the gradient poorly.", "At Cr and Zn, a coarser mesh of k-points may change the gradient by up to a quarter, or by 0.04 × 10²¹ V/m² where it is small."]}, "run_times": {"this_property": ["r²SCAN single point with electric field gradients, 2 runs (8 atoms, spin-polarised): 9 s (1,536 k-points) and 11 s (3,388 k-points) on 16 vCPUs (AMD EPYC).", "r²SCAN single point (8 atoms, 1,728 k-points, spin-polarised): 19 s on 16 vCPUs (AMD EPYC).", "Together these used 10 vCPU-minutes."]}}